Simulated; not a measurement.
{"formula": "Na2SO4", "space_group": "Fddd", "property": "an insulator's onset of absorption, refractive index and limiting solar efficiency", "method": {"name": "an absorption spectrum, starting from the crystal as relaxed in r²SCAN", "program": "dft", "settings": {"gap": "own", "wavelength": 589, "thickness": 500}, "run_in": "r²SCAN", "by_quantity": ["optical gap: r²SCAN with independent particles and r²SCAN's gap, where absorption reaches 1 per μm", "birefringence: r²SCAN with independent particles and r²SCAN's gap, at 589 nm; in size", "birefringence: r²SCAN with independent particles and r²SCAN's gap, at long wavelengths; in size", "electronic permittivity: r²SCAN with independent particles and r²SCAN's gap; a mean over directions", "refractive index: r²SCAN with independent particles and r²SCAN's gap, at 589 nm; a mean over directions", "refractive index: r²SCAN with independent particles and r²SCAN's gap, at long wavelengths; a mean over directions"], "in_general": "Direct transitions are summed as independent particles, usually on r²SCAN's bands, and all are moved by one shift, to the chosen method's least direct gap. Excitons, local fields, phonons and spin–orbit coupling are left out. Abbe numbers are typically a quarter too high, and absorption near the edge is often only half the measured. The DFT code gives the shifted dielectric function and the gap's transitions, from few k-points, since it interpolates by k·p theory. Our own scripts work out the absorption, indices, Kane energy and a film's limiting efficiency under NREL's ASTM G173 spectrum."}, "values": {"photon_energy_at_which_absorption_reaches_1_per_μm_in_eV": "7.38 (1.44 eV above the gap)", "height_of_the_onset_of_absorption_above_the_band_gap_in_eV": 1.44, "Kane_energy_of_the_transition_across_the_least_direct_gap_in_eV": 0.0, "spread_of_the_onset_of_absorption_between_polarisations_in_eV": 0.39, "absorption_coefficient_at_589_nm_in_per_μm": 0, "limiting_solar_efficiency_of_a_film_500_nm_thick_in_%": 0, "refractive_index_at_589_nm": 1.56, "refractive_index_at_589_nm_if_that_lies_below_the_direct_gap": 1.56, "long-wave_refractive_index_by_independent_particles": 1.55, "electronic_permittivity_by_independent_particles": 2.4, "birefringence_at_589_nm": 0.014, "birefringence_at_589_nm_if_that_lies_below_the_direct_gap": 0.014, "long-wave_birefringence_by_independent_particles": 0.013, "Abbe_number": 68.6}, "structure": {"origin_choice": 2, "cell": {"a": 5.856, "b": 9.732, "c": 12.267}, "sites": [["Na", "16f", 0.125, 0.44, 0.125], ["S", "8a", 0.125, 0.125, 0.125], ["O", "32h", 0.0213, 0.285, 0.4433]], "relaxed_in": "r²SCAN", "starting_structure": "a measured one from the Crystallography Open Database"}, "notes_on_the_results": {"notes": ["Optical spectrum by independent particles, in the DFT code with r²SCAN, without excitons, local fields, phonons or spin–orbit coupling. The least direct gap is the same as in r²SCAN, 5.96 eV. The band gap in r²SCAN is 5.94 eV, and without phonons nothing is absorbed between the two.", "The transition across r²SCAN's least direct gap, at Γ, is forbidden or nearly so: its Kane energy 2|p|²/m is under 0.01 eV. The first one at that point whose mean Kane energy is 1 eV or more lies 1.82 eV higher.", "Averaged over polarisations, absorption reaches 1 per μm (10⁴ cm⁻¹) at 7.38 eV, which is 1.44 eV above the band gap of 5.94 eV, and 10 per μm at 8.10 eV. At 589 nm (2.10 eV) there is none. Direct absorption that is under 1 per μm, but can still matter in a thick piece, begins at the least direct gap of 5.96 eV.", "Some polarisation reaches 1 per μm at 7.17 eV, and at 7.56 eV all of them do, a spread of 0.39 eV. By axis, it is first reached at 7.17 eV along a, 7.38 eV along b and 7.56 eV along c.", "Up to 13 eV, the mean ε₂ has peaks of 3.4 at 10.5 eV and 3.4 at 12.8 eV.", "With the ions held, the mean permittivity is 2.40 in the static limit, for a long-wave index of 1.55 and a birefringence of 0.013. At 589 nm the mean refractive index is 1.56 (1.56 along a, 1.57 along b and 1.55 along c), with a birefringence of 0.014. The mean index rises by 0.0082 from 656 to 486 nm, for an Abbe number of 68.6.", "So wide a gap takes little sunlight: a film 500 nm thick would have a limiting efficiency of 0.0%."]}, "run_times": {"this_calculation": ["r²SCAN single point with independent-particle optics, 2 runs (14 atoms, 5×5×5 k-mesh): 6 s (1 k-point for the optics, 28 empty bands) and 59 s (42 empty bands) on 4 vCPUs (AMD EPYC)."]}}